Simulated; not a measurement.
{"property": "formation energy and charge levels of a defect in a 2D semiconductor or insulator", "host": "monolayer ZrS₂ (1T)", "formula": "ZrS2", "defect": "an adatom of Sn", "symbol": "Sn_ad", "series": ["Adatoms on monolayer ZrS₂, with what is put in changing", "Monolayers with Sn as an adatom, with the host changing"], "method": "Plane-wave PAW DFT in our DFT code, on a free-standing monolayer that repeats only in its plane, with no symmetry and no vibrations. r²SCAN+rVV10 made 86 rough relaxations in a cell of 36 sites at one k-point, from different sites, remade bonds, random moves and net spins, and from the lowest neutral shapes among 120 relaxations in a learned potential. The search had no starts from the learned potential PET-MAD. In 3,051 other cases its starts gave a neutral form over 0.1 eV (4% of a typical gap) below the other first starts' in 1.0%, and such a form of another defect in 2.4%. That test covered only neutral states. r²SCAN+rVV10 relaxed the lowest few at each charge in the main cell of 108 sites at Γ, and HSE06, which has no dispersion here, relaxed the lowest few of those, and each charge's shape at the next. r²SCAN+rVV10 also tried HSE06's lowest. rev-vdW-DF2 relaxed only r²SCAN+rVV10's lowest, or failing that HSE06's. Each of these three functionals has its own lattice, which is held. Forces were brought under 0.025 eV/Å. The charges from −2 to +2 were tried. The screened hybrid is a single point on HSE06's structure. It is r²SCAN with a share of exact exchange that follows the sheet's calculated screening, from 9% at short range to 100% at long range. Spin–orbit coupling is only in the values that name it, which are single points with any moment along the normal. Each listed charge's lowest state in the main cell was tested by our DFT code's search for lower electronic states. A charged cell is corrected to a lone defect by our own form of the dielectric-slab correction (after Komsa and others, Phys. Rev. X 4, 031044), with r²SCAN+rVV10's static polarisabilities and the far atoms' potentials.", "lab_check_and_known_error": "This kind missed its lab check for levels, sites and ionisation energies, and passed it for the type of doping. The levels were measured by tunnelling in Mo and W dichalcogenides on substrates, while these sheets are free, and are themselves uncertain by 0.1 to 0.35 eV. With spin–orbit shifts added, HSE06's one-electron levels missed 21 measured depths by 0.30 eV on average (14% of the gap, against a mark of 10%), mostly by being shallower, and ordered 87% of clearly different pairs rightly. Its charge transition levels missed 12 by 0.29 eV (15%), the screened hybrid's by 0.27 (14%), and both ordered only 55% rightly. HSE06 had the measured type of doping in 24 of 26 cases, and the site, shape or spin in 10 of 14, some of them measured on thicker crystals, and two hosts' ionisation energies missed by 3% on average. Before doubtful measurements were set aside those were 25 of 29, 10 of 15 and, for three hosts, 6%. No formation energy was checked against a measurement. In r²SCAN+rVV10, and mostly in Mo and W dichalcogenides, a cell about twice as large moved formation energies and levels by 0.02 eV on average (under 1% of the mean energy or gap), though a shallow carrier's can move by 0.2. In that functional VASP repeated 49 formation energies to 0.02 eV on average (0.7% of their mean size), and 99 levels to under 0.01 eV (0.3% of the gap). In 59 cases from across this kind, a search with three times the starts found an HSE06 state that was over 0.1 eV lower (4% of a typical gap) at 10 of 195 charges, by up to 0.85 eV, though at none in a Mo or W dichalcogenide.", "definitions": "A defect counts as named while its guests stay near their sites and no other atom leaves its own by most of a bond. Other defects of the same atoms, such as swaps, weren't searched in full. Charge transition levels are thermodynamic, between the lowest shapes and spins found at each charge, and include the weakly screened energy of charging a sheet in vacuum. Of the band gaps, only the screened hybrid's and G₀W₀'s have that energy too, so a level just beyond another method's edge (a negative depth) can be inside a free sheet's gap. The screened hybrid's depths can be a few tenths of an eV too large, as its gap is mostly wider than G₀W₀'s and lacks spin–orbit coupling. A substrate or a dielectric would narrow the gap, and make donors and acceptors shallower. A carrier spreads over the cell if its mean weight on the outer half of the atoms is over 60% of that on all. A charge that is only such a carrier isn't counted, and a method that doesn't hold a charge has no value for its levels. A defect that is positive at mid-gap acts as a donor, and one that is negative as an acceptor, while a neutral one may still be a deep trap. There two charges are given where a level lies within 0.1 eV, and a neutral defect's spread carrier counts as given up. The screening length is 2π times the in-plane polarisability. One-electron levels are Kohn–Sham eigenvalues above that method's valence band, aligned by the far atoms with no charge correction. They're among the ten bands on either side of the last filled one, less those that spread over the cell. Without spin or spin–orbit coupling each holds two electrons. HSE06's solid reservoirs have r²SCAN+rVV10's cells, which are scaled to its own minimum unless they hold layers, chains or molecules. In a limit that is rich in one of the host's elements, the monolayer sets the other's, and no further compound is considered. A method in which the monolayer is unstable against its elements has no such limits. Heights count from the bent sheet, and nearest atoms are in Å from the defect's middle, with z along the normal. Moments are Hirshfeld's. A small v is a vacancy.", "notes": ["Sn_ad(-1) has another spin within 0.05 eV in HSE06, so its spin is undecided.", "Sn_ad(-2) has another spin within 0.05 eV in HSE06, so its spin is undecided."], "host_values": {"lattice_constants_Å": {"HSE06": [3.678], "r²SCAN+rVV10": [3.678], "rev-vdW-DF2": [3.664]}, "bonds_in_HSE06_Å": {"Zr–S": [2.56]}, "band_gap_eV": {"HSE06": 2.05, "screened hybrid": 2.86, "r²SCAN+rVV10": 1.54, "rev-vdW-DF2": 1.14, "r²SCAN+rVV10 with spin–orbit coupling": 1.49, "G₀W₀ from r²SCAN, on HSE06's structure": 2.77}, "valence_band_from_the_vacuum_eV": {"HSE06": -7.11, "screened hybrid": -7.51, "r²SCAN+rVV10": -6.8, "rev-vdW-DF2": -6.59, "r²SCAN+rVV10 with spin–orbit coupling": -6.76}, "static_screening_length_in_r²SCAN+rVV10_Å": 122.3, "carriers_trapped_by_the_perfect_sheet": {"about": "In the same cells and methods, the sheet with no defect was searched for a pair of holes or of electrons that traps itself, from joined atoms and broken bonds, and in HSE06 for a single carrier, from a few distortions. A positive depth means that they are lower trapped than in the band, and a negative one that the state is metastable. No barrier to trapping was calculated, and none of this was checked against a measurement.", "states": [{"carriers": "two holes", "structure_in_HSE06": "Of the host's atoms, these have drawn together: S–S from 3.68 to 2.08 Å. Of the host's atoms, these have drawn apart: S–Zr from 2.56 to 3.67 Å (×2). The sheet bends by 0.3 Å across the cell.", "transition": "(+2/0)", "above_the_valence_band_eV": {"HSE06": -0.04, "screened hybrid": 0.24, "r²SCAN+rVV10": -0.44}}]}, "formation_energy_eV_per_formula_unit": {"HSE06": -5.29, "r²SCAN+rVV10": -5.19, "rev-vdW-DF2": -4.7}}, "formation_energy_when_neutral_eV": {"caution": "Some of these results are doubtful; see the notes after them.", "from α-Sn": {"HSE06": 1.2, "r²SCAN+rVV10": 0.92, "rev-vdW-DF2": 0.47}, "notes_on_the_results": {"caution": ["The defect overlaps its images, so this value depends on the cell's size. In r²SCAN+rVV10 it moves by +0.14 eV from Γ to the zone's boundary. In r²SCAN+rVV10 and rev-vdW-DF2 a carrier spreads over the cell, unlike in HSE06."]}}, "energy_released_as_the_free_neutral_atom_joins_the_sheet_eV": {"HSE06": 1.96, "r²SCAN+rVV10": 2.53, "rev-vdW-DF2": 2.82}, "charge_with_the_Fermi_level_at_mid_gap": {"HSE06": "+2", "screened hybrid": "+2", "r²SCAN+rVV10": "+2", "rev-vdW-DF2": "+2 or +1"}, "charges_stable_within_the_gap": {"HSE06": [2, 1, 0], "screened hybrid": [2, 1, 0, -1]}, "charge_transition_levels": [{"transition": "(+2/+1)", "caution": "Some of these results are doubtful; see the notes after them.", "from_the_vacuum_eV": {"HSE06": -5.65, "screened hybrid": -5.67, "r²SCAN+rVV10": -5.82, "rev-vdW-DF2": -6.0, "r²SCAN+rVV10 with spin–orbit coupling": -5.81}, "above_the_valence_band_eV": {"HSE06": 1.45, "screened hybrid": 1.84, "r²SCAN+rVV10": 0.98, "rev-vdW-DF2": 0.6, "r²SCAN+rVV10 with spin–orbit coupling": 0.94}, "below_the_conduction_band_eV": {"HSE06": 0.6, "screened hybrid": 1.02, "r²SCAN+rVV10": 0.55, "rev-vdW-DF2": 0.54, "r²SCAN+rVV10 with spin–orbit coupling": 0.55}, "notes_on_the_results": {"caution": ["A carrier spreads over the cell, so this is a shallow, band-like level whose depth is mostly set by the cell's size, above all in the screened hybrid. In r²SCAN+rVV10 it moves by +0.02 eV from Γ to the zone's boundary."]}}, {"transition": "(+1/0)", "caution": "Some of these results are doubtful; see the notes after them.", "from_the_vacuum_eV": {"HSE06": -5.35, "screened hybrid": -5.36, "r²SCAN+rVV10": -5.5, "rev-vdW-DF2": -5.68, "r²SCAN+rVV10 with spin–orbit coupling": -5.5}, "above_the_valence_band_eV": {"HSE06": 1.76, "screened hybrid": 2.14, "r²SCAN+rVV10": 1.3, "rev-vdW-DF2": 0.91, "r²SCAN+rVV10 with spin–orbit coupling": 1.26}, "below_the_conduction_band_eV": {"HSE06": 0.29, "screened hybrid": 0.72, "r²SCAN+rVV10": 0.24, "rev-vdW-DF2": 0.23, "r²SCAN+rVV10 with spin–orbit coupling": 0.24}, "notes_on_the_results": {"caution": ["A carrier spreads over the cell at one of the two charges, so this value depends on the cell's size. In r²SCAN+rVV10 it moves by +0.08 eV from Γ to the zone's boundary."]}}, {"transition": "(0/-1)", "caution": "Some of these results are doubtful; see the notes after them.", "from_the_vacuum_eV": {"HSE06": -5.0, "screened hybrid": -5.02}, "above_the_valence_band_eV": {"HSE06": 2.1, "screened hybrid": 2.49}, "below_the_conduction_band_eV": {"HSE06": -0.05, "screened hybrid": 0.37}, "notes_on_the_results": {"caution": ["The defect overlaps its images, so this value depends on the cell's size."]}}, {"transition": "(-1/-2)", "caution": "Some of these results are doubtful; see the notes after them.", "from_the_vacuum_eV": {"HSE06": -4.57, "screened hybrid": -4.55}, "above_the_valence_band_eV": {"HSE06": 2.54, "screened hybrid": 2.95}, "below_the_conduction_band_eV": {"HSE06": -0.48, "screened hybrid": -0.09}, "notes_on_the_results": {"caution": ["The defect overlaps its images, so this value depends on the cell's size."]}}], "agreement_of_the_methods": "HSE06, r²SCAN+rVV10 and rev-vdW-DF2 agree on the sign of the formation energy from the elements, and span 0.73 eV, or 61% of the largest. HSE06, screened hybrid, r²SCAN+rVV10 and rev-vdW-DF2 agree on its charge at mid-gap, though a level lies close to there. From the vacuum, the 4 functionals' (+2/+1) levels span 0.35 eV, or 17% of HSE06's gap. From the vacuum, the 4 functionals' (+1/0) levels span 0.33 eV, or 16% of HSE06's gap. From the vacuum, the 2 functionals' (0/-1) levels span 0.02 eV, or 1% of HSE06's gap. From the vacuum, the 2 functionals' (-1/-2) levels span 0.02 eV, or 1% of HSE06's gap.", "states": [{"charge": 2, "method": "HSE06", "net_spin_μB": 0, "structure": "One Sn lies 1.67 Å beyond the sheet's outer plane of atoms, in line with a site of Zr along the normal, with 3 S at 2.63 Å and 1 Zr at 3.46 Å. The sheet bends by 0.2 Å across the cell.", "Bader_charges_e": ["Sn +1.21"], "one_electron_levels_in_the_gap_eV": {"HSE06": [], "r²SCAN+rVV10 with spin–orbit coupling": []}, "charge_correction_eV": 2.05, "nearest_atoms": ["Sn 0.00 0.00 2.90", "S 1.74 -1.01 1.21", "S -1.75 -1.01 1.22", "S 0.00 2.01 1.21", "Zr -0.01 0.00 -0.56"], "next_states_found": [{"higher_by_eV": {"HSE06": 0.08}, "net_spin_μB": 0, "structure": "One Sn lies 1.66 Å beyond the sheet's outer plane of atoms, in line with a site of S on the sheet's far side along the normal, with 3 S at 2.63 Å. The sheet bends by 0.2 Å across the cell."}]}, {"charge": 1, "method": "HSE06", "net_spin_μB": 1, "structure": "One Sn lies 1.66 Å beyond the sheet's outer plane of atoms, in line with a site of Zr along the normal, with 3 S at 2.62 Å and 1 Zr at 3.44 Å. The sheet bends by 0.2 Å across the cell.", "largest_moments_μB": ["Zr 0.06", "Zr 0.05", "Zr 0.05"], "Bader_charges_e": ["Sn +1.18"], "electrons_spread_over_the_cell": 1, "one_electron_levels_in_the_gap_eV": {"HSE06": [], "r²SCAN+rVV10 with spin–orbit coupling": []}, "charge_correction_eV": 0.59, "nearest_atoms": ["Sn 0.00 0.00 2.90", "S 0.00 2.01 1.23", "S -1.74 -1.01 1.23", "S 1.75 -1.01 1.23", "Zr 0.01 -0.01 -0.54"], "next_states_found": [{"higher_by_eV": {"HSE06": 0.11}, "net_spin_μB": 1, "structure": "One Sn lies 1.63 Å beyond the sheet's outer plane of atoms, in line with a site of S on the sheet's far side along the normal, with 3 S at 2.60 (×2) and 2.62 Å. The sheet bends by 0.2 Å across the cell."}]}, {"charge": 0, "method": "HSE06", "net_spin_μB": 2, "structure": "One Sn lies 1.66 Å beyond the sheet's outer plane of atoms, in line with a site of Zr along the normal, with 3 S at 2.61 Å and 1 Zr at 3.43 Å. The sheet bends by 0.2 Å across the cell.", "largest_moments_μB": ["Zr 0.14", "Zr 0.09", "Zr 0.09", "Zr 0.09", "Zr 0.09", "Zr 0.09", "Zr 0.09"], "Bader_charges_e": ["Sn +1.13"], "one_electron_levels_in_the_gap_eV": {"HSE06": ["1.82 (×2): up, filled, 58% on Zr, 39% on S"], "r²SCAN+rVV10 with spin–orbit coupling": []}, "nearest_atoms": ["Sn 0.00 0.00 2.93", "S -1.74 -1.00 1.27", "S 1.74 -1.00 1.27", "S 0.00 2.01 1.27", "Zr 0.00 0.00 -0.50"]}, {"charge": -1, "method": "HSE06", "net_spin_μB": 3, "structure": "One Sn lies 1.64 Å beyond the sheet's outer plane of atoms, in line with a site of Zr along the normal, with 3 S at 2.60 Å and 1 Zr at 3.34 Å. The sheet bends by 0.1 Å across the cell.", "largest_moments_μB": ["Zr 0.26", "Zr 0.15", "Zr 0.15", "Zr 0.15", "Zr 0.15", "Zr 0.15", "Zr 0.15"], "Bader_charges_e": ["Sn +1.08"], "one_electron_levels_in_the_gap_eV": {"HSE06": ["1.78 (×3): up, filled, 58% on Zr, 40% on S"]}, "charge_correction_eV": 0.31, "nearest_atoms": ["Sn 0.00 0.00 2.95", "S 0.00 2.04 1.33", "S 1.77 -1.02 1.33", "S -1.77 -1.02 1.33", "Zr 0.00 0.00 -0.39"], "next_states_found": [{"higher_by_eV": {"HSE06": 0.03}, "net_spin_μB": 1, "structure": "One Sn lies 1.64 Å beyond the sheet's outer plane of atoms, in line with a site of Zr along the normal, with 3 S at 2.60 Å and 1 Zr at 3.36 Å. The sheet bends by 0.2 Å across the cell."}]}, {"charge": -2, "method": "HSE06", "net_spin_μB": 0, "structure": "One Sn lies 1.68 Å beyond the sheet's outer plane of atoms, in line with a site of Zr along the normal, with 3 S at 2.60 Å and 1 Zr at 3.41 Å.", "Bader_charges_e": ["Sn +1.03"], "one_electron_levels_in_the_gap_eV": {"HSE06": ["1.84 (×2): filled, 58% on Zr, 39% on S"]}, "charge_correction_eV": 1.5, "nearest_atoms": ["Sn 0.00 0.00 2.97", "S 1.73 -1.00 1.32", "S 0.00 2.01 1.32", "S -1.74 -1.00 1.32", "Zr 0.00 0.00 -0.43"], "next_states_found": [{"higher_by_eV": {"HSE06": 0.0}, "net_spin_μB": 2, "structure": "One Sn lies 1.60 Å beyond the sheet's outer plane of atoms, in line with a site of Zr along the normal, with 3 S at 2.63 Å and 1 Zr at 3.12 Å."}, {"higher_by_eV": {"HSE06": 0.05}, "net_spin_μB": 0, "structure": "One Sn lies 1.58 Å beyond the sheet's outer plane of atoms, in line with a site of Zr along the normal, with 3 S at 2.63 Å and 1 Zr at 3.09 Å."}]}], "lowest_neutral_shapes_of_the_search": [{"method": "r²SCAN+rVV10, roughly, in the small cell", "above_the_lowest_eV": 0.0, "net_spin_μB": 2, "structure": "One Sn lies 1.68 Å beyond the sheet's outer plane of atoms, in line with a site of Zr along the normal, with 3 S at 2.59 and 2.62 (×2) Å and 1 Zr at 3.40 Å."}, {"method": "r²SCAN+rVV10, roughly, in the small cell", "above_the_lowest_eV": 0.05, "net_spin_μB": 0, "structure": "One Sn lies 1.60 Å beyond the sheet's outer plane of atoms, in line with a site of Zr along the normal, with 3 S at 2.60, 2.62 and 2.78 Å and 1 Zr at 3.08 Å."}, {"method": "r²SCAN+rVV10, roughly, in the small cell", "above_the_lowest_eV": 0.16, "net_spin_μB": 0, "structure": "One Sn lies 1.59 Å beyond the sheet's outer plane of atoms, in line with a site of S on the sheet's far side along the normal, with 3 S at 2.59 Å."}], "run_times": ["r²SCAN+rVV10 single point in our DFT code (36 atoms): 11 s on 4 vCPUs (AMD EPYC).", "r²SCAN+rVV10 rough relaxations of the search, up to eight in turn, in our DFT code, 16 runs (37 atoms): 78 to 1,768 s each on 4 vCPUs (AMD EPYC 9755).", "relaxations with a learned potential, and not DFT (37 atoms): 4 s on one shared H100.", "r²SCAN+rVV10 single point in our DFT code, 5 runs (108 to 109 atoms): 29 to 157 s each on 16 vCPUs (AMD EPYC, AMD EPYC 9755).", "r²SCAN+rVV10 relaxation in our DFT code, 14 runs (109 atoms): 89 to 441 s each on 16 vCPUs (AMD EPYC 9755, Intel Xeon 6975P-C, Intel Xeon Platinum 8375C).", "HSE06 single point in our DFT code (108 atoms): 15 s on one H200.", "HSE06 relaxation in our DFT code, 10 runs (109 atoms): 12 to 23 s each on one H100.", "HSE06 search for a lower electronic state in our DFT code, 7 runs (109 atoms): 30 to 159 s each on one H100.", "r²SCAN+rVV10 search for a lower electronic state in our DFT code, 6 runs (109 atoms): 334 to 858 s each on 16 vCPUs (AMD EPYC 9755).", "screened hybrid single point in our DFT code (108 atoms): 24 s on one H100.", "screened hybrid single point with a search for a lower electronic state in our DFT code, 5 runs (109 atoms): 37 to 114 s each on one H100.", "rev-vdW-DF2 single point in our DFT code (108 atoms): 21 s on 16 vCPUs (AMD EPYC).", "rev-vdW-DF2 relaxation with a search for a lower electronic state in our DFT code, 5 runs (109 atoms): 121 to 458 s each on 16 vCPUs (AMD EPYC 9755).", "r²SCAN+rVV10 spin–orbit single point in our DFT code (108 atoms): 16 s on one H200.", "r²SCAN+rVV10 spin–orbit single point with a search for a lower electronic state in our DFT code, 3 runs (109 atoms): 20 to 31 s each on one H100."]}